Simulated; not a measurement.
{"formula": "CdSe", "space_group": "P6_3mc", "property": "the optical frequencies, with the atoms that move in each", "method": {"name": "lattice dynamics at Γ, starting from the crystal as relaxed in PBE", "program": "our DFT code", "run_in": "PBE", "as_run": ["Our DFT code calculated the vibrations at Γ by perturbation theory in PBE, for the relaxed crystal."], "in_general": "The harmonic frequencies at the zone centre of the primitive cell are calculated in the ground state's own method and magnetic order, for a metal or an insulator. They leave out the longitudinal shift, anharmonicity and the rest of the zone, so they can't show that a crystal is stable. Against 15 or more crystals' measurements, r²SCAN's and HSE06's highest frequency was typically 2 or 3% off, more if soft. Our DFT code gives the force constants, or VASP the forces on displaced atoms, from which our own scripts take them. The scripts impose the crystal's symmetry and the acoustic sum rule, and find the modes."}, "notes": ["Our DFT code calculated the vibrations at Γ by perturbation theory in PBE, for the relaxed crystal."], "values": {"lowest_optical_vibration_at_Γ_in_cm⁻¹": 35, "highest_vibration_at_Γ_without_the_longitudinal_shift_in_cm⁻¹": 173}, "structure": {"cell": {"a": 4.383, "c": 7.154}, "sites": [["Cd", "2b", "1/3", "2/3", 0], ["Se", "2b", "1/3", "2/3", 0.3758]], "relaxed_in": "PBE", "starting_structure": "a measured one from the Crystallography Open Database"}, "notes_on_the_results": {"notes": ["Optical vibrations at Γ in cm⁻¹, each with the element that has the largest share of its kinetic energy: 35 (×2, 66% Cd), 117 (87% Cd), 152 (59% Se), 157 (×2, 59% Se), 159 (×2, 66% Se), 173 (87% Se). In a polar crystal these are the transverse frequencies.", "Each element's frequency in cm⁻¹, if one of its atoms moved in every primitive cell, all in step, with the other atoms held, as a root mean square over sites and directions: Cd 103 and Se 132. The root mean square of all the frequencies at Γ, with the three acoustic ones as zero, is 118 cm⁻¹."]}, "run_times": {"this_calculation": ["Our DFT code, PBE DFPT Γ-point phonons with their ground state (4 atoms, 486 k-points): 47 s on 4 vCPUs (Intel Xeon).", "Our DFT code, PBE DFPT Γ-point phonons with their ground state (4 atoms, 1,764 k-points): 55 s on 16 vCPUs (Intel Xeon).", "Together these used 18 vCPU-minutes."]}}